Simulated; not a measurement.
{"formula": "MnAgZn", "space_group": "P4/nmm", "property": "Bader charges", "method": {"name": "r²SCAN, with Bader's analysis of the density", "program": "our DFT code", "known_error": "In our tests on over 100 crystals, our DFT code's and VASP's mean charges of an element differed by 0.01 e in the median, and by about 0.3 e at most, in perchlorates, where our DFT code's match a calculation with all the electrons."}, "notes": ["A Bader charge is not an oxidation state: in a salt it's usually smaller, and in an alloy it also counts how the atoms share the space.", "Our own script averages the atoms' charges, and gives any maximum of the density on a bond between two like atoms of a non-metal or metalloid to those atoms.", "Electrons between the atoms, as in an electride, count as an atom's unless the density has a maximum there.", "The remaining notes are on the crystal's structure and ground state.", "r²SCAN can give a metal moments that are too large, or that the real one lacks, and can choose the wrong order.", "r²SCAN's large moments on Mn made several metals' volumes over 5% too large in our tests."], "structure": {"origin_choice": 2, "cell": {"a": 2.912, "c": 10.803}, "sites": [["Mn", "2c", 0.25, 0.25, 0.0791], ["Ag", "2c", 0.25, 0.25, 0.4044], ["Zn", "2c", 0.25, 0.25, 0.7631]], "relaxed_in": "r²SCAN", "starting_structure": "a calculated one from the Alexandria database"}, "values": {"mean_charges_e": {"Mn": 0.22, "Ag": -0.13, "Zn": -0.09}, "mean_basin_volumes_Å3": {"Mn": 13.9, "Ag": 17.4, "Zn": 14.5}}, "ground_state": {"method": "r²SCAN", "program": "our DFT code", "energy_above_hull_meV_per_atom": 34, "magnetic_order": "antiferromagnetic"}, "run_times": {"this_property": ["Our DFT code, r²SCAN single point with Bader charges (6 atoms, 972 k-points, spin-polarised): 99 s on 4 vCPUs (AMD EPYC)."]}}